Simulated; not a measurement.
{"formula": "Ca2Mg(PO4)2·2H2O", "space_group": "P-1", "property": "electric field gradients and quadrupole couplings", "method": {"name": "r²SCAN", "program": "dft", "known_error": "In our tests on 74 crystals, 83 quadrupole couplings of various elements lay typically 10% from the measured ones, and within 25% four times in five, though small ones can be far off."}, "notes": ["The gradients are for atoms at rest. Vzz is the tensor's principal value of largest size. A coupling is the size of eQVzz/h, for the isotope's tabulated quadrupole moment Q (Stone, IAEA, INDC(NDS)-0833, 2021). A site's number counts its element's sites in the structure's order.", "Our tests had no ²H. Where water or a CH₃, NH₃ or NH₄ group turns, a measured coupling is an average, and can be far smaller.", "The remaining notes are on the crystal's structure and ground state.", "The gap in r²SCAN is typically 20 to 30% too narrow, by our tests."], "caution": "Some of these results are doubtful; see the notes after them.", "values": {"sites": {"Ca": {"Vzz_1e21_V_per_m2": 2.52, "asymmetry": 0.66, "isotope": "43Ca", "quadrupole_coupling_size_MHz": 2.49, "highest_NQR_line_MHz": 0.509}, "Mg": {"Vzz_1e21_V_per_m2": -1.67, "asymmetry": 0.38, "Vzz_axis": "towards a neighbouring O", "isotope": "25Mg", "quadrupole_coupling_size_MHz": 8.04, "highest_NQR_line_MHz": 2.35}, "H1": {"Vzz_1e21_V_per_m2": 2.57, "asymmetry": 0.16, "isotope": "2H", "quadrupole_coupling_size_MHz": 0.178, "highest_NQR_line_MHz": 0.14}, "H2": {"Vzz_1e21_V_per_m2": 2.91, "asymmetry": 0.14, "isotope": "2H", "quadrupole_coupling_size_MHz": 0.201, "highest_NQR_line_MHz": 0.158}, "P": {"Vzz_1e21_V_per_m2": -1.85, "asymmetry": 0.45}, "O1": {"Vzz_1e21_V_per_m2": -11.2, "asymmetry": 0.86, "isotope": "17O", "quadrupole_coupling_size_MHz": 6.94, "highest_NQR_line_MHz": 1.88}, "O2": {"Vzz_1e21_V_per_m2": 8.46, "asymmetry": 0.05, "isotope": "17O", "quadrupole_coupling_size_MHz": 5.23, "highest_NQR_line_MHz": 1.57}, "O3": {"Vzz_1e21_V_per_m2": 8.62, "asymmetry": 0.16, "isotope": "17O", "quadrupole_coupling_size_MHz": 5.34, "highest_NQR_line_MHz": 1.59}, "O4": {"Vzz_1e21_V_per_m2": 8.53, "asymmetry": 0.32, "isotope": "17O", "quadrupole_coupling_size_MHz": 5.28, "highest_NQR_line_MHz": 1.55}, "O5": {"Vzz_1e21_V_per_m2": 8.4, "asymmetry": 0.14, "isotope": "17O", "quadrupole_coupling_size_MHz": 5.2, "highest_NQR_line_MHz": 1.55}}}, "structure": {"cell": {"a": 5.438, "b": 5.718, "c": 6.779, "alpha": 107.44, "beta": 97.22, "gamma": 108.65}, "sites": [["Ca", "2i", 0.3479, 0.6987, 0.2391], ["Mg", "1a", 0, 0, 0], ["H", "2i", 0.0803, 0.1698, 0.6831], ["H", "2i", 0.1457, 0.1231, 0.3974], ["P", "2i", 0.3359, 0.6658, 0.7559], ["O", "2i", 0.0686, 0.9497, 0.2779], ["O", "2i", 0.1063, 0.666, 0.8719], ["O", "2i", 0.2799, 0.3769, 0.6144], ["O", "2i", 0.3655, 0.8425, 0.6244], ["O", "2i", 0.4038, 0.2543, 0.0713]], "relaxed_in": "r²SCAN", "starting_structure": "a measured one from the Crystallography Open Database"}, "ground_state": {"method": "r²SCAN", "program": "dft", "energy_above_hull_meV_per_atom": 0, "magnetic_order": "none"}, "notes_on_the_results": {"notes": ["Where the asymmetry is near 1, Vzz's sign and axis say little."]}, "run_times": {"this_property": ["r²SCAN single point with electric field gradients (19 atoms, 210 k-points): 9 s on 16 vCPUs (AMD EPYC)."]}}